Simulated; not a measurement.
{"formula": "Ba5Sb4", "space_group": "Cmce", "property": "large polarons", "method": {"name": "r²SCAN+rVV10, by Fröhlich's model and Feynman's solution of it, from the band masses, the Born charges and the vibrations at Γ, with the response to a field in r²SCAN", "program": "dft", "known_error": "In our tests on six simple semiconductors and halides, the electrons' coupling lay within 20% of the value that follows from measurements in five (listed by Devreese, arXiv:cond-mat/0004497) and was half of it in CuCl (whose measured phonon we took from memory), and holes, edges of d or f bands and compounds of Pb, Bi or Po weren't tested."}, "notes": ["Spin–orbit coupling is left out. Where an edge is made of the levels of Sb, other than s levels, it can change that carrier's mass severalfold, and the other values change with the mass.", "Masses are in electron masses, at the polar phonons' energy from each band edge, and α is the Fröhlich coupling. The model leaves out short-range forces, which can trap a carrier whatever its α.", "Here k is in the reciprocal vectors of the cell that is given."], "caution": "Some of these results are doubtful; see the notes after them.", "structure": {"cell": {"a": 17.788, "b": 9.055, "c": 9.102}, "sites": [["Ba", "4a", 0, 0, 0], ["Ba", "16g", 0.1462, 0.1697, 0.3342], ["Sb", "8d", 0.1987, 0, 0], ["Sb", "8f", 0, 0.1129, 0.6127]], "relaxed_in": "r²SCAN+rVV10", "starting_structure": "a measured one from the Crystallography Open Database"}, "values": {"electron_frohlich_coupling": null, "electron_polaron_binding_meV": null, "electron_polaron_mass_m_e": null, "hole_frohlich_coupling": 1.21, "hole_polaron_binding_meV": 18, "hole_polaron_mass_m_e": 0.72, "mean_longitudinal_polar_phonon_meV": 14}, "ground_state": {"method": "r²SCAN+rVV10", "program": "dft", "energy_above_hull_meV_per_atom": 0, "magnetic_order": "none"}, "notes_on_the_results": {"notes": ["ε∞ is 9.68 and ε₀ is 18.5, and 1/ε∞ − 1/ε₀, as a mean over directions, is 0.0492. The longitudinal polar modes that screen most lie between 11 and 17 meV.", "Electrons, at a point near k = (0.03, 0, 0.44): the conductivity mass is 0.87, and α uses ⟨√m⟩² = 1.2. Summed over the polar modes, α is 1.65, and with a mean phonon of 15 meV the length √(ħ/2mω) is 14.8 Å. The polaron is bound by 24.5 meV, and its mass is 1.3. With the band's anisotropy, the coupling is taken to add to the polaron's mass as α = 2.23 would in a round band. By direction and band, the masses run from about 0.38 to 3.4 or more, so one mass stands for them only roughly. None of these numbers for the electrons counts as a value, since in r²SCAN+rVV10 another valley at a point near k = (0.01, 0.46, 0), or a flat stretch of the band, lies within 0.05 eV of their edge, and the model leaves that out.", "Holes, at Γ: the conductivity mass is 0.56, and α uses ⟨√m⟩² = 0.63. Summed over the polar modes, α is 1.21, and with a mean phonon of 14 meV the length √(ħ/2mω) is 20.5 Å. The polaron is bound by 17.7 meV, and its mass is 0.72. With the band's anisotropy, the coupling is taken to add to the polaron's mass as α = 1.42 would in a round band. By direction and band, the masses run from about 0.35 to 2.1 or more, so one mass stands for them only roughly.", "With so narrow a calculated gap, ε∞ and a light band's mass can be far off, and the polarons' values with them.", "The remaining notes are on the crystal's structure and ground state.", "In r²SCAN+rVV10, a gap as narrow as this crystal's is often half the real one, or less."]}, "run_times": {"this_property": ["r²SCAN+rVV10 finite-difference Γ-point phonons with their ground state (18 atoms, 36 k-points): 3.1 min on 16 vCPUs (AMD EPYC).", "r²SCAN DFPT permittivity and Born charges with their ground state (18 atoms, 36 k-points, further k-points of its own for the field's response): 14 min on 4 vCPUs (Intel Xeon).", "r²SCAN+rVV10 single point with band energies, 5 runs (18 atoms, 36 k-points): from 12 s (bands at 5 k-points) to 45 s (bands at 197 k-points) on 16 vCPUs (AMD EPYC), summing to 2.1 min.", "r²SCAN+rVV10 single point with band energies (18 atoms, 36 k-points, bands at 1 k-point): 25 s on 4 vCPUs (AMD EPYC).", "Together these used 2.3 vCPU-hours."]}}